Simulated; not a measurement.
{"material": "amorphous Sb₂₇Ge₁₄Te₅₉", "family": "selector and phase-change alloys", "design": {"base": "Te", "second": "Ge", "second_percent": 14, "third": "Sb", "third_percent": 27, "fourth": null, "fourth_percent": 0}, "nominal_atomic_percent": {"Ge": 14.0, "Sb": 27.0, "Te": 59.0}, "method": "One cell of this glass, which learned potentials quenched from the melt and DFT then relaxed. One cell's values scatter about the glass's. The melts were cooled under a load, which was chosen to bring six trial glasses near their measured densities. So fast a quench leaves more disorder than a real glass has, and the composition may really crystallise or unmix. VASP then calculated the cells in r²SCAN+rVV10 at one k-point, without spin. A cell counts as relaxed if no force is over 0.15 eV/Å. A learned potential proposes how the ions follow a strain or a field, and directions in which it slides are pinned. That can leave one cell's modulus a fifth too high. The moduli are Voigt's averages, an upper bound. Neighbours are counted within 0.4 Å of the sum of their covalent radii but not across four-membered rings, and their means are over the atoms. The mean bond length averages each kind of bond's median. The formation energy is from the elements' crystals and molecules, whose runs had their own cutoff and k-meshes, with no correction. The electrons' responses are plain r²SCAN's. The spectrum is of independent electrons on a finer mesh, with the empty bands raised by HSE06's shift. Tauc's line is fitted where α is 100,000 to 400,000 per cm. The index is at 1550 nm, from that spectrum alone. The index leaves out the defects' absorption, below the Tauc gap or under 0.25 eV in r²SCAN. A nearly gapless cell's index can be a fifth from the others'.", "check_against_measurements": {"summary": "Against measurements on chalcogenide films and glasses, this method's mean error, and its root-mean-square error in a change, were: density 3% low and 4% (32 cases, and 1 with no value); Young's modulus 14% low and 20% (32 cases); index 7% high and 11% (18 cases); dielectric constant κ 4% high and 24% (8 cases, and 2 with no value); Tauc gap 22% low and 29% (27 cases). Over amorphous materials of all sorts, they were 1% high and 2% for 50 bond lengths, and 1% high and 13% for 53 coordination numbers. Between like materials the Tauc gap did no better than predicting no change. There were too few cases to judge dielectric constant κ. No formation energy or thermal conductivity was compared.", "properties": {"density": {"bar": "met", "least_change_taken_as_resolved": "10%"}, "Young's modulus": {"bar": "missed, with an error in a change of 20%, against a bar of 13% and 44% for predicting no change", "least_change_taken_as_resolved": "22%"}, "refractive index": {"bar": "missed, with an error in a change of 11%, against a bar of 3.5% and 22% for predicting no change", "least_change_taken_as_resolved": "13%"}, "mean bond length": {"bar": "missed, with an error in a change of 2.7% among films, against a bar of 2% and 22% for predicting no change", "least_change_taken_as_resolved": "4%"}, "mean coordination number": {"bar": "missed, with an error in a change of 13% (15% among films), against a bar of 10% and 69% for predicting no change", "least_change_taken_as_resolved": "17%"}}, "failed": {"Tauc gap, between like materials": "an error in a change of 29%, against a bar of 9% and 24% for predicting no change"}}, "atoms_in_the_cell": {"Ge": 14, "Sb": 28, "Te": 60}, "density_g_per_cm3": 5.748, "youngs_modulus_gpa": 20.247, "mean_coordination": 2.725, "mean_bond_length_angstrom": 2.868, "formation_energy_ev_per_atom": 0.018, "refractive_index": 5.292, "tauc_gap_ev": 0.543, "bulk_modulus_gpa": 18.456, "shear_modulus_gpa": 7.686, "hse06_gap_between_levels_at_gamma_ev": 0.729, "failures": ["It gave no response to a field. The electrons didn't reach self-consistency."], "structure_from_the_learned_potential": {"cubic_cell_side_angstrom": 14.976, "positions_angstrom": {"Ge": [[4.984, 6.693, 6.012], [12.273, 9.37, 9.736], [0.904, 8.831, 0.641], [6.544, 13.129, 4.502], [10.131, 13.075, 2.13], [4.74, 4.572, 9.134], [14.092, 1.24, 12.032], [12.467, 5.056, 7.583], [14.816, 1.745, 7.571], [3.472, 0.599, 11.978], [8.915, 11.407, 14.257], [8.418, 4.38, 13.155], [6.457, 14.856, 14.921], [4.615, 8.794, 9.796]], "Sb": [[1.518, 10.77, 3.765], [5.117, 7.489, 1.193], [2.43, 0.401, 1.575], [14.939, 6.198, 9.012], [10.921, 7.507, 3.474], [8.102, 9.836, 3.281], [6.195, 10.142, 6.525], [8.318, 4.568, 9.132], [1.201, 14.788, 5.491], [4.587, 10.711, 0.422], [5.824, 12.066, 11.776], [1.111, 3.354, 12.426], [1.458, 6.248, 12.918], [11.666, 4.574, 11.687], [7.221, 0.783, 10.358], [9.689, 12.439, 10.064], [8.014, 5.17, 2.869], [8.723, 8.262, 11.154], [0.937, 9.423, 10.808], [1.23, 13.106, 12.291], [14.63, 5.641, 2.395], [14.097, 11.46, 5.186], [11.285, 1.558, 0.739], [10.955, 1.438, 8.942], [12.148, 2.661, 4.466], [13.565, 13.157, 9.14], [4.185, 2.715, 5.178], [4.86, 3.504, 0.43]], "Te": [[4.518, 5.97, 13.825], [14.769, 7.623, 4.449], [11.448, 13.758, 14.968], [5.268, 9.73, 3.794], [7.626, 12.391, 1.633], [10.595, 10.152, 12.059], [8.029, 7.302, 1.018], [5.12, 5.265, 3.022], [2.947, 13.255, 3.759], [3.6, 0.704, 7.006], [1.922, 3.134, 0.155], [11.408, 11.243, 7.97], [3.088, 11.067, 10.079], [11.72, 14.476, 11.117], [11.214, 10.781, 2.945], [14.741, 8.938, 8.174], [5.605, 1.828, 13.075], [12.635, 0.191, 6.985], [7.767, 0.636, 4.388], [8.605, 11.637, 5.503], [10.269, 3.707, 6.684], [7.23, 10.482, 9.617], [1.778, 2.392, 3.624], [2.559, 9.37, 13.641], [8.612, 7.327, 5.059], [5.147, 0.932, 2.236], [7.942, 3.259, 0.507], [6.493, 2.664, 8.025], [6.674, 6.721, 8.223], [12.334, 7.576, 5.88], [13.826, 7.223, 0.177], [10.161, 6.334, 13.413], [2.908, 2.741, 10.344], [13.815, 6.812, 11.541], [14.317, 3.919, 5.833], [8.075, 13.695, 12.451], [4.233, 13.347, 14.282], [6.705, 9.695, 13.738], [11.59, 4.85, 2.608], [10.474, 7.356, 9.066], [9.629, 2.383, 11.965], [0.079, 11.16, 1.413], [2.669, 6.643, 10.319], [11.128, 10.012, 0.263], [14.832, 14.647, 14.153], [3.097, 4.844, 6.794], [0.852, 14.839, 10.058], [13.747, 1.808, 2.072], [6.662, 5.319, 11.414], [13.521, 3.125, 9.578], [12.915, 3.282, 13.931], [13.976, 11.365, 11.64], [5.156, 12.705, 6.864], [4.802, 14.237, 10.016], [2.213, 7.31, 2.337], [3.605, 8.713, 7.259], [0.893, 12.395, 7.177], [10.41, 14.762, 4.108], [13.778, 13.808, 3.658], [8.696, 14.512, 8.189]]}}, "structure_relaxed_by_dft": {"cubic_cell_side_angstrom": 15.169, "positions_angstrom": {"Ge": [[5.063, 6.714, 6.051], [12.383, 9.389, 10.009], [0.986, 8.962, 0.718], [6.564, 13.218, 4.575], [10.297, 13.349, 2.097], [4.847, 4.714, 9.091], [14.164, 1.264, 12.072], [12.721, 5.127, 7.612], [14.881, 1.726, 7.638], [3.516, 0.643, 12.119], [8.896, 11.507, 14.51], [8.475, 4.427, 13.26], [6.504, 14.952, 15.084], [4.612, 8.862, 9.884]], "Sb": [[1.67, 10.969, 3.923], [5.078, 7.511, 1.104], [2.492, 0.344, 1.686], [15.048, 6.282, 9.198], [11.133, 7.654, 3.545], [8.267, 9.9, 3.28], [6.287, 10.226, 6.593], [8.535, 4.661, 9.218], [1.258, 15.029, 5.627], [4.343, 10.935, 0.493], [5.881, 12.197, 11.92], [1.142, 3.374, 12.505], [1.65, 6.224, 13.06], [11.821, 4.655, 11.837], [7.351, 0.735, 10.507], [9.769, 12.503, 10.194], [8.033, 5.188, 2.758], [8.88, 8.371, 11.505], [0.917, 9.557, 10.988], [1.237, 13.451, 12.382], [14.843, 5.779, 2.403], [14.388, 11.647, 5.307], [11.489, 1.628, 0.713], [11.049, 1.361, 9.018], [12.266, 2.841, 4.443], [13.716, 13.334, 9.221], [4.273, 2.684, 5.262], [4.876, 3.445, 0.355]], "Te": [[4.532, 5.952, 13.89], [14.997, 7.652, 4.551], [11.735, 14.04, 15.165], [5.441, 9.75, 3.801], [7.791, 12.645, 1.673], [10.806, 10.33, 12.28], [7.951, 7.321, 0.888], [5.174, 5.289, 2.991], [3.068, 13.45, 3.895], [3.677, 0.739, 7.174], [2.003, 2.98, 0.013], [11.577, 11.33, 8.209], [3.106, 11.169, 10.21], [11.851, 14.647, 11.196], [11.42, 11.102, 2.967], [14.909, 9.05, 8.368], [5.701, 1.796, 13.207], [12.721, 0.101, 7.061], [7.785, 0.586, 4.646], [8.665, 11.683, 5.489], [10.474, 3.904, 6.813], [7.333, 10.506, 9.865], [1.877, 2.39, 3.674], [2.573, 9.439, 13.84], [8.74, 7.438, 4.993], [5.223, 0.941, 2.201], [8.021, 3.296, 0.455], [6.626, 2.754, 8.17], [6.849, 6.769, 8.218], [12.509, 7.65, 5.971], [13.985, 7.533, 0.338], [10.309, 6.318, 13.674], [3.027, 2.817, 10.518], [13.949, 6.886, 11.752], [14.482, 3.937, 5.837], [8.161, 13.829, 12.611], [4.219, 13.503, 14.468], [6.527, 9.863, 14.149], [11.785, 5.009, 2.546], [10.444, 7.473, 9.321], [9.702, 2.434, 12.087], [0.421, 11.388, 1.464], [2.636, 6.719, 10.403], [11.212, 10.314, 0.27], [15.0, 14.965, 14.232], [3.146, 4.876, 6.765], [0.771, 15.095, 10.113], [13.884, 1.897, 2.192], [6.862, 5.52, 11.47], [13.628, 3.112, 9.656], [13.11, 3.28, 14.05], [14.232, 11.598, 11.834], [5.222, 12.735, 6.96], [4.873, 14.389, 10.165], [2.24, 7.498, 2.517], [3.632, 8.692, 7.317], [0.961, 12.657, 7.313], [10.379, 15.093, 4.072], [14.097, 14.0, 3.838], [8.766, 14.607, 8.313]]}}, "run_times": ["melt and quench on a learned NEP in LAMMPS, and an anneal on PET-MAD-S 1.6, 6 runs (98 to 102 atoms): 816 to 1,701 s each on 4 vCPUs (AMD EPYC, Intel Xeon).", "r²SCAN+rVV10 relaxation in VASP, 6 runs (98 to 102 atoms): 689 to 1,761 s each on 16 vCPUs (AMD EPYC, Intel Xeon).", "r²SCAN response to a field in VASP, with no result, 3 runs: 121 to 8,511 s each on 16 vCPUs (AMD EPYC, Intel Xeon).", "r²SCAN+rVV10 elastic constants in VASP, 6 runs (98 to 102 atoms): 782 to 1,614 s each on 16 vCPUs (AMD EPYC, Intel Xeon).", "HSE06 levels in VASP, 4 runs (98 to 102 atoms): 156 to 253 s each on 16 vCPUs (AMD EPYC).", "r²SCAN optical spectrum in VASP, 4 runs (98 to 102 atoms): 472 to 986 s each on 16 vCPUs (AMD EPYC).", "r²SCAN response to a field in VASP (102 atoms): 9,580 s on 16 vCPUs (AMD EPYC).", "r²SCAN+rVV10 force constants in VASP (102 atoms): 802 s on 16 vCPUs (Intel Xeon)."]}